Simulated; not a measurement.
{"formula": "Co3Ge7", "space_group": "Im-3m", "property": "phonon-limited electrical resistivity", "method": {"name": "Harmonic phonons and their coupling to the electrons by linear response in r²SCAN, without spin–orbit coupling, and then the Boltzmann equation, whose result our own script scales to the converged plasma energy", "program": "dft", "known_error": "In our tests it gave 0.35 to 1.6 times the measured resistivities of 37 compounds, and typically 0.85 times."}, "notes": ["The mesh of phonons stands for a supercell 14 Å wide. The electrons' smearing of 0.4 eV, with which the phonons were calculated, can hide a weak charge-density wave. For the sums over the Fermi surface, the phonons and their coupling were interpolated onto a much denser mesh.", "The wire is a square one along an edge of the cubic cell, whose walls scatter every electron diffusely. Wires in other directions may differ: in our two tests on cubic metals, they gave up to 7% more in NiAl, and about twice as much in ReO₃.", "In our tests on 20 superconductors, λ in r²SCAN was typically 1.5 times the value inferred from experiment.", "The remaining notes are on the crystal's structure and ground state.", "r²SCAN puts the magnetic metals Cr, Fe and Co too low in energy beside many of their compounds, so one that has been made can seem unstable, most of all where that element is among its competing phases."], "caution": "Some of these results are doubtful; see the notes after them.", "structure": {"cell": {"a": 8.319}, "sites": [["Co", "12e", 0.3444, 0, 0], ["Ge", "12d", 0.25, 0, 0.5], ["Ge", "16f", 0.1647, 0.1647, 0.1647]], "relaxed_in": "r²SCAN", "starting_structure": "a calculated one from the Alexandria database"}, "values": {"resistivity_300K_microohm_cm": 50, "resistivity_rise_300K_percent_per_K": 0.37, "resistivity_77K_microohm_cm": 6.7, "resistivity_of_8nm_wire_along_best_of_three_axes_300K_microohm_cm": 140, "current_weighted_mean_free_path_300K_nm": 14, "drude_lifetime_300K_fs": 35, "electronic_thermal_conductivity_by_wiedemann_franz_300K_W_per_m_K": 15, "plasma_energy_eV": 1.7, "root_mean_square_fermi_speed_1e6_m_per_s": 0.34, "states_of_both_spins_at_fermi_level_per_eV_per_atom": 0.13, "electron_phonon_coupling_lambda": 0.11, "transport_electron_phonon_coupling": 0.13, "phonon_energy_below_which_half_of_the_transport_coupling_lies_meV": 21, "phonon_energy_below_which_half_of_the_resistivity_at_77K_lies_meV": 16}, "ground_state": {"method": "r²SCAN", "program": "dft", "energy_above_hull_meV_per_atom": 102, "magnetic_order": "none"}, "notes_on_the_results": {"notes": ["The density of states is averaged over much less than 0.1 eV, and a mean over that range differs from it.", "In μΩ cm, the resistivity is 1207 times the transport coupling, λ_tr, over the square of the plasma energy in eV, times 0.94 for how fully 300 K excites the phonons, and times 0.98 for the rest: the current favours the states that scatter least, and the bands change within kT of the Fermi level. The rise with temperature and the value at 77 K are by Ziman's formula, which at 77 K lay 10 to 80% above the full Boltzmann equation in our tests.", "The mean free path isn't scaled to the converged plasma energy, and its convergence with the mesh for the Fermi surface wasn't checked. With an eighth of the points on the mesh for the Fermi surface, the resistivity comes out 4% lower, and the wire's differs by 1%. The full mesh's density of states is within 3% of the converged one. The phonons' own mesh wasn't refined."]}, "run_times": {"this_property": ["r²SCAN single point, 2 runs (20 atoms): 11 s (32 k-points) and 16 s (7×7×7 k-mesh) on 4 vCPUs (Intel Xeon).", "r²SCAN relaxation (20 atoms, 5×5×5 k-mesh, 2 steps): 7 s on 16 vCPUs (Intel Xeon).", "r²SCAN DFPT electron–phonon coupling with its ground state, Boltzmann resistivity and Eliashberg equations (20 atoms, 4×4×4 k-mesh, 2×2×2 q-mesh, 12×12×12 fine k- and q-mesh): 18 min on 60 vCPUs (Intel Xeon).", "Together these used 18 vCPU-hours."]}}